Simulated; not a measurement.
{"formula": "ThPu2F11", "space_group": "Ibam", "property": "magnetic ground state among collinear orders", "method": {"name": "r²SCAN+U (U = 1 eV on Pu)", "program": "dft", "known_error": "Our tests don't give its error for the magnetic order of a compound of Np or Pu, and it can choose the wrong order, or give one to a crystal that really has none."}, "notes": ["The moments are spins alone, and a site's is that within a sphere whose radius is about 0.4 of its atom's shortest bond.", "The values with spin–orbit coupling rest on a further run, with no atom moved and the spins started along c. All the others leave it out. A small change in an actinide's spin doesn't show that the coupling matters little.", "The polarisation is averaged over about 0.1 eV.", "The moments on plutonium are the spins alone, without the orbital moment, which opposes the spin and is usually as large or larger. The real moments on plutonium, and their order, may be quite different, or they may vanish."], "caution": "Some of these results are doubtful; see the notes after them.", "structure": {"cell": {"a": 8.359, "b": 10.728, "c": 11.253}, "sites": [["Th", "4a", 0, 0, 0.25], ["Pu", "8j", 0.1403, 0.3193, 0], ["F", "4d", 0.5, 0, 0], ["F", "8j", 0.1297, 0.7164, 0], ["F", "16k", 0.0892, 0.1711, 0.1403], ["F", "16k", 0.218, 0.0678, 0.3636]], "relaxed_in": "r²SCAN+U (U = 1 eV on Pu)", "starting_structure": "a calculated one from the Alexandria database"}, "values": {"magnetic_order": "ferromagnetic", "kind_of_order_is_decided_in_this_method": false, "net_moment_μB_per_formula_unit": 9.0, "magnetisation_T": 0.42, "site_moments_μB": {"Pu": 3.96}, "spin_polarisation_at_fermi_level_percent": 100, "whole_band_gap_of_the_insulating_spin_eV": 6.14, "with_spin_orbit": {"sizes_of_spin_moments_μB": {"Pu": 3.79}, "net_spin_moment_μB_per_formula_unit": 8.68}, "without_it_on_the_same_k_points": {"sizes_of_spin_moments_μB": {"Pu": 3.96}, "net_spin_moment_μB_per_formula_unit": 9.0}, "list_of_orders": [{"order": "parallel spins", "energy_meV_per_magnetic_atom": 0}, {"order": "spins opposed in none of the Pu–Pu pairs at 4.44 Å, none at 4.53 Å and all at 6.10 Å", "energy_meV_per_magnetic_atom": 0.1}, {"order": "spins opposed in none of the Pu–Pu pairs at 4.44 Å, all at 4.53 Å and none at 6.10 Å", "energy_meV_per_magnetic_atom": 3.1}, {"order": "spins opposed in none of the Pu–Pu pairs at 4.44 Å, all at 4.53 Å and all at 6.10 Å", "energy_meV_per_magnetic_atom": 3.1}, {"order": "spins opposed in all of the Pu–Pu pairs at 4.44 Å, all at 4.53 Å and half at 6.10 Å", "energy_meV_per_magnetic_atom": 30}]}, "ground_state": {"method": "r²SCAN+U", "program": "dft", "energy_above_hull_meV_per_atom": 47}, "notes_on_the_results": {"notes": ["By their coarse meshes of k-points, the list's energies can be several meV off.", "The magnetic order is undecided, since the lowest states are too close to rank with confidence. One of them has opposed spins and no net moment, and the values are for another. The pairs that F bridges at over 140° are Pu–F–Pu at 4.44 Å (160°) and 4.53 Å (180°).", "This is the lowest state found from ten collinear starts. The list's distances and energies, per Pu, are from rougher runs with fewer k-points, on the structure relaxed from parallel spins. With the full k-points, and relaxed only where that promised a gain, the best other state lies within 0.1 meV per Pu of it. The list leaves out further states, from +7.7 up.", "The electrons with a U may settle in several states, and this is the lowest that a search found in this cell.", "The ground state's Fermi level lies about 0.1 eV above a gap of about 1.4 eV, with 2 electrons between them for every 28 atoms, and about 0.2 eV below a gap of about 0.8 eV, with 2 holes between them for every 28 atoms. It is a half-metal, with its gap in the minority spin.", "The crystal comes out as a metal with its U, which suits insulators: a U favours moments, and an order of charges or orbitals that would open a gap can be missed."]}}